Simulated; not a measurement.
{"formula": "YVO4", "space_group": "I4_1/a", "property": "quasiparticle band gap", "method": {"name": "G₀W₀ from r²SCAN with the DFT code's correction for the incomplete basis, without phonons or spin–orbit coupling, but for the values that name the coupling", "program": "The DFT code, with the basis correction from", "known_error": "In our tests on 28 compounds of Ti, V or Cr, G₀W₀ from r²SCAN with the basis correction and the self-energy's diagonal alone missed 9 measured band gaps by 0.3 eV on average (by 6% in the median) and by 0.9 at worst, and was too wide in 7 and too narrow in 2. It lay from 0.27 eV below to 2.61 eV above the 19 measured optical gaps, which excitons can lower, and differed from them by 32% in the median. Spin–orbit coupling was included in 24 of those tests."}, "notes": ["For the gap with spin–orbit coupling, each band edge is moved as the coupling moves it in r²SCAN.", "Excitons absorb light below this gap: by some tens of meV in a covalent semiconductor, by up to several tenths of an eV in an oxide, and by 1 to 4 eV where molecular ions or separate groups, such as NO₂⁻ or VO₄³⁻, hold them.", "Coordinates of k are in the reciprocal axes of the conventional cell.", "The remaining notes are on the crystal's structure and ground state.", "A real form can lie above another if it is made at high pressure or temperature. DFT can also misrank two forms, as r²SCAN puts rutile above anatase, and hcp Co above bcc."], "structure": {"origin_choice": 2, "cell": {"a": 5.028, "c": 11.203}, "sites": [["Y", "4a", 0, 0.25, 0.125], ["V", "4b", 0, 0.25, 0.625], ["O", "16f", 0.1446, 0.0034, 0.2946]], "relaxed_in": "r²SCAN", "starting_structure": "a calculated one from the Materials Project"}, "values": {"band_gap_eV": 4.55, "gap_type": "direct, or nearly so", "valence_top_at": "Γ", "conduction_bottom_at": "Γ", "least_direct_gap_eV": 4.55, "numerical_error_eV": 0.25, "quasiparticle_weight_at_valence_top": 0.74, "quasiparticle_weight_at_conduction_bottom": 0.74, "gap_between_the_same_states_in_r²SCAN_eV": 3.17, "gap_between_the_same_states_with_bare_exchange_eV": 15.7, "band_gap_with_spin_orbit_eV": 4.55, "least_direct_gap_with_spin_orbit_eV": 4.55}, "measured": ["Measured on YVO4 (I41/amd): band gap 3.8 eV.", "Measured on YVO4 (I41/amd): band gap 3.7 eV (phosphor host, Eu activated).", "Measured on YVO4 (I41/amd): band gap 3.5 eV.", "Measured on YVO4 (I41/amd): optical gap 3.7 eV (powder, 295 K, inflection point of the photoluminescence excitation edge).", "Measured on YVO4 (I41/amd): optical gap 4.0 eV (absorption edge, approximate)."], "ground_state": {"method": "r²SCAN", "program": "dft", "energy_above_hull_meV_per_atom": 24, "band_gap_eV": 3.18, "magnetic_order": "none"}, "notes_on_the_results": {"notes": ["Other k-points, in another valley or along a flat band, lie so near an edge in energy that whether the gap is direct is too close to tell. Taken at face value, the valence band is 0.03 eV lower at a point near k = (0, 0, 0.5) than at Γ, and the conduction band is 0.03 eV higher at a point near k = (0, 0, 0.5) than at Γ.", "On 32 k-points, with the screening and the empty bands cut off at 100 eV, G₀W₀'s gap is an unconverged 4.86 eV between the final edge states. Extrapolating the mesh, from 16 and 32 points, changes that by −0.01 eV. The DFT code's own correction for the incomplete basis, taken from two further runs on that finer mesh, one without it and one with it and with the program's own choice of bands and screening cutoff, changes it by −0.31 eV. The numerical error is about ±0.25 eV, mostly from the basis. The basis's share of that error isn't measured for this crystal, but is taken as 40% of the correction, and at least 0.25 eV.", "The compact d levels of V converge very slowly with the basis in GW, so where they form a band edge, the gap rests on the DFT code's correction for that basis, and may be off by a few tenths of an eV. Its accuracy isn't established for V, where the error may be larger.", "Spin–orbit coupling changes r²SCAN's gap by under 0.02 eV.", "As is usual, this G₀W₀ takes only the self-energy's diagonal, and linearises the quasiparticle equation. The weights Z are from the runs without the basis correction.", "The DFT code gives the quasiparticle levels and their correction for the basis, and our own scripts extrapolate them in k-points and interpolate them onto a denser mesh of k-points.", "The remaining notes are on the crystal's structure and ground state.", "The crystal lies 24 meV per atom above another structure of this formula, a measured one (COD 9009764) in space group I4_1/amd."]}, "run_times": {"this_property": ["G₀W₀@r²SCAN quasiparticle energies with their ground state, 2 runs (12 atoms, 370 bands, 100 eV screening cutoff): 14 s (16 k-points) and 28 s (32 k-points) on 4 vCPUs (AMD EPYC).", "r²SCAN single point with band energies (12 atoms, 75 k-points, bands at 5 k-points): 6 s on 4 vCPUs (AMD EPYC).", "G₀W₀@r²SCAN quasiparticle energies without the basis correction, with their ground state (12 atoms, 32 k-points, 370 bands, 100 eV screening cutoff): 55 s on 4 vCPUs (Intel Xeon).", "G₀W₀@r²SCAN quasiparticle energies with the basis correction, with their ground state (12 atoms, 32 k-points, 281 bands, 101 eV screening cutoff): 61 s on 4 vCPUs (Intel Xeon).", "r²SCAN+SOC single point with band energies (12 atoms, 75 k-points, with a search for the band edges over many further k-points): 11 s on 16 vCPUs (AMD EPYC).", "Together these used 14 vCPU-minutes."]}}